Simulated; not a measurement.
{"formula": "La3Cu2Ga9", "space_group": "Immm", "property": "electric field gradients and quadrupole couplings", "method": {"name": "r²SCAN", "program": "dft", "known_error": "In our tests on 74 crystals, 83 quadrupole couplings of various elements lay typically 10% from the measured ones, and within 25% four times in five, though small ones can be far off."}, "notes": ["The gradients are for atoms at rest. Vzz is the tensor's principal value of largest size. A coupling is the size of eQVzz/h, for the isotope's tabulated quadrupole moment Q (Stone, IAEA, INDC(NDS)-0833, 2021). A site's number counts its element's sites in the structure's order."], "caution": "Some of these results are doubtful; see the notes after them.", "structure": {"cell": {"a": 4.349, "b": 9.945, "c": 12.689}, "sites": [["La", "2a", 0, 0, 0], ["La", "4i", 0, 0, 0.3182], ["Cu", "4h", 0, 0.2266, 0.5], ["Ga", "2d", 0.5, 0, 0.5], ["Ga", "8l", 0, 0.2749, 0.1315], ["Ga", "8l", 0, 0.3667, 0.3367]], "relaxed_in": "r²SCAN", "starting_structure": "a calculated one from the Alexandria database"}, "values": {"sites": {"La1": {"Vzz_1e21_V_per_m2": -1.0, "asymmetry": 0.77, "isotope": "139La", "quadrupole_coupling_size_MHz": 4.96, "highest_NQR_line_MHz": 0.995}, "La2": {"Vzz_1e21_V_per_m2": 6.43, "asymmetry": 0.22, "isotope": "139La", "quadrupole_coupling_size_MHz": 32.0, "highest_NQR_line_MHz": 6.83}, "Cu": {"Vzz_1e21_V_per_m2": 0.25, "asymmetry": 0.03, "Vzz_axis": "along c", "isotope": "63Cu", "quadrupole_coupling_size_MHz": 1.32, "highest_NQR_line_MHz": 0.658}, "Ga1": {"Vzz_1e21_V_per_m2": 5.63, "asymmetry": 0.4, "isotope": "69Ga", "quadrupole_coupling_size_MHz": 23.3, "highest_NQR_line_MHz": 12.0}, "Ga2": {"Vzz_1e21_V_per_m2": 5.09, "asymmetry": 0.69, "isotope": "69Ga", "quadrupole_coupling_size_MHz": 21.0, "highest_NQR_line_MHz": 11.3}, "Ga3": {"Vzz_1e21_V_per_m2": 3.25, "asymmetry": 0.17, "isotope": "69Ga", "quadrupole_coupling_size_MHz": 13.4, "highest_NQR_line_MHz": 6.75}}}, "ground_state": {"method": "r²SCAN", "program": "dft", "energy_above_hull_meV_per_atom": 84, "magnetic_order": "none"}, "notes_on_the_results": {"notes": ["At Cu, a coarser mesh of k-points changes the gradient by 9%.", "By Löwdin's projections, Cu's d orbitals hold 9.70 electrons, and dxy + dx²−y² − (dxz + dyz)/2 − dz² is +0.03, with z along the axis of Vzz. These counts move charge from anions to cations, so they compare only between sites with like neighbours, and to about 0.03 electron. A positive imbalance makes Vzz more positive, but uneven p orbitals, which aren't counted, often outweigh it.", "At La1, La2, Ga1, Ga2 and Ga3, a coarser mesh of k-points may change the gradient by up to a quarter, or by 0.04 × 10²¹ V/m² where it is small."]}, "run_times": {"this_property": ["r²SCAN single point with electric field gradients, 2 runs (14 atoms): 22 s (324 k-points) and 41 s (675 k-points) on 16 vCPUs (Intel Xeon).", "r²SCAN single point (14 atoms, 324 k-points): 28 s on 16 vCPUs (Intel Xeon).", "Together these used 24 vCPU-minutes."]}}